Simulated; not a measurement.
{"formula": "Na2Al2TeS3", "space_group": "C2", "property": "refractive index and optical absorption", "method": {"name": "r²SCAN+rVV10 by independent particles, moved to HSE06's gap, without excitons, local fields, phonons or spin–orbit coupling", "program": "dft", "known_error": "In our tests on 54 crystals with direct gaps over 1.2 eV, it missed the refractive index measured below the gap by 3% on average, while Abbe numbers were about a quarter too high, and absorption near the edge was often only half the measured."}, "notes": ["If p, d or f levels of Te form a band edge, spin–orbit coupling mixes them, which can shrink the spread between polarisations.", "The remaining notes are on the crystal's structure and ground state.", "The gap in r²SCAN+rVV10 is typically 20 to 30% too narrow, by our tests."], "caution": "Some of these results are doubtful; see the notes after them.", "values": {"refractive_index_at_long_wavelengths": 2.11, "electronic_permittivity": 4.45, "refractive_index_at_589_nm": 2.19, "refractive_index_at_589_nm_by_polarisation": {"along a": 2.14, "along b": 2.19, "perpendicular to the ab plane": 2.25}, "birefringence_at_long_wavelengths": 0.092, "birefringence_at_589_nm": 0.11, "abbe_number": 19, "onset_of_direct_absorption_at_1_per_μm_eV": 4.3, "onset_above_band_gap_eV": 0.2, "onset_of_direct_absorption_at_10_per_μm_eV": 4.85, "direct_absorption_at_589_nm_per_μm": 0, "efficiency_of_an_ideal_solar_cell_0.5_μm_thick_by_direct_absorption_percent": 0.0}, "structure": {"cell": {"a": 11.027, "b": 6.356, "c": 6.619, "beta": 122.43}, "sites": [["Na", "4c", 0.1574, 0, 0.8857], ["Al", "4c", 0.1332, 0.4486, 0.3984], ["Te", "2a", 0, 0.6642, 0], ["S", "2b", 0, 0.2637, 0.5], ["S", "4c", 0.2471, 0.7035, 0.6754]], "relaxed_in": "r²SCAN+rVV10", "starting_structure": "a calculated one, made by putting other elements into a structure from the Materials Project or the Crystallography Open Database and relaxing it with the learned potential PET-OMat"}, "ground_state": {"method": "r²SCAN+rVV10", "program": "dft", "energy_above_hull_meV_per_atom": 17, "magnetic_order": "none"}, "notes_on_the_results": {"notes": ["Every transition is moved up by 0.40 eV, which makes the least direct gap 4.15 eV, as in HSE06. The band gap in HSE06 is 4.10 eV, and without phonons nothing is absorbed between the two.", "The transition across r²SCAN+rVV10's least direct gap, at Γ, is allowed: its Kane energy 2|p|²/m is 2.87 eV, as a mean over polarisations.", "Some polarisation reaches 1 per μm at 4.17 eV, and at 4.58 eV all of them do, a spread of 0.40 eV. The first polarisation lies nearly perpendicular to the bc plane and the last at 7° from c, 88° apart.", "Up to 11 eV, the mean ε₂, smoothed by 0.1 eV, has a peak of 9.1 at 6.2 eV.", "Spin–orbit coupling, which is left out, narrows the least direct gap by 0.07 eV, and may move the onsets by as much.", "The onsets share the error of HSE06's gap. In our tests on crystals other than halides to which it gave 4 to 6 eV, HSE06 missed 14 measured band gaps by 0.4 eV on average, nearly always too narrow, and 28 edges of absorption by as much, either way."]}, "run_times": {"this_property": ["HSE06 single point with band energies (8 atoms, 3×3×3 k-mesh, bands at 8 k-points): 17 s on 16 vCPUs (Intel Xeon).", "r²SCAN+rVV10 single point with independent-particle optics (8 atoms, 100 k-points, 66 bands, k·p interpolation between the k-points): 49 s on 4 vCPUs (Intel Xeon).", "r²SCAN+rVV10 single point with independent-particle optics (8 atoms, 100 k-points, 1 k-point for the optics, 19 empty bands): 34 s on 4 vCPUs (Intel Xeon).", "Together these used 10 vCPU-minutes."]}}